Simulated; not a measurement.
{"formula": "CaCuZn", "space_group": "Pmma", "property": "Bader charges", "method": {"name": "r²SCAN, with Bader's analysis of the density", "program": "our DFT code", "known_error": "In our tests on over 100 crystals, our DFT code's and VASP's mean charges of an element differed by 0.01 e in the median, and by about 0.3 e at most, in perchlorates, where our DFT code's match a calculation with all the electrons."}, "notes": ["A Bader charge is not an oxidation state: in a salt it's usually smaller, and in an alloy it also counts how the atoms share the space.", "Our own script averages the atoms' charges, and gives any maximum of the density on a bond between two like atoms of a non-metal or metalloid to those atoms.", "Electrons between the atoms, as in an electride, count as an atom's unless the density has a maximum there."], "caution": "The crystal's structure or ground state is in some doubt; see the notes after the results.", "structure": {"cell": {"a": 4.275, "b": 3.893, "c": 7.411}, "sites": [["Ca", "2e", 0.25, 0, 0.2339], ["Cu", "2f", 0.25, 0.5, 0.9188], ["Zn", "2f", 0.25, 0.5, 0.5881]], "relaxed_in": "r²SCAN", "starting_structure": "a calculated one from the Alexandria database"}, "values": {"mean_charges_e": {"Ca": 1.38, "Cu": -0.79, "Zn": -0.6}, "mean_basin_volumes_Å3": {"Ca": 14.5, "Cu": 22.8, "Zn": 24.4}}, "ground_state": {"method": "r²SCAN", "program": "our DFT code", "energy_above_hull_meV_per_atom": 45, "magnetic_order": "none"}, "notes_on_the_results": {"notes": ["The remaining notes are on the crystal's structure and ground state.", "Another structure of this formula, one built by analogy with a form of CaAgZn, in space group C2/m, lies 27 meV per atom below the crystal."]}, "run_times": {"this_property": ["Our DFT code, r²SCAN single point with Bader charges (6 atoms, 720 k-points): 45 s on 4 vCPUs (Intel Xeon)."]}}